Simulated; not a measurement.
{"material": "amorphous SiO₂/largely crystalline HfO₂ with an oxide layer of 75% Ga and 25% Mo", "family": "dipole layers between amorphous silica and largely crystalline hafnia", "design": {"dopant": "Mo", "codopant": "Ga", "share": 75}, "added_cations_1e14_per_cm2": {"Ga": 5.44, "Mo": 1.81}, "method": "Learned potentials made this structure. NEP89 quenched the two films, and PET-MAD relaxed them, and then, with every mass set to 25 u, melted the middle of the stack at 5000 K, held it at 3200 K for 4.5 ps, cooled it to 1400 K in 9 ps and then to 100 K, and relaxed it. r²SCAN at 500 eV (PAW, Γ point, dipole correction) then relaxed it for up to 12 steps, towards 0.12 eV/Å. Atoms tagged 0 stayed where the potentials put them, and those tagged 2 moved as one body. The undoped stacks' and crystalline oxides' values were calculated beforehand in the DFT code, with the same PAW files. A threshold shift is the vacuum step of a blank, which is the same stack with a layer of HfO₂, less this stack's.", "check_against_measurements": "This method missed its check: for six elements, differences between mean shifts were 0.32 V off, where 0.25 was allowed and predicting no change gives 0.44. That supports a large change's direction, and not its size. The other quantities are unchecked. No measured shift was compared for Ga. No measured shift was compared for Mo.", "limits": "There is no silicon channel, gate metal or fixed charge, and the layer was put at the interface by hand. The potentials have no explicit long-range electrostatics. PET-MAD's energies favour large dipoles more than r²SCAN's do, so it probably exaggerates differences between layers. The slab's free faces can set its gap. The melt's height is fixed by an assumed volume for each oxide, which the added thickness mostly repeats.", "note": "This is one small glass. Its step scatters from glass to glass by 0.6 to 1.2 V, depending on the layer, so only the mean of many is a prediction. A state's shares are as the DFT code divides it among the atoms, and another division would give other shares.", "zero_of_the_shifts": "The blank only adds HfO₂ to HfO₂, which should shift nothing, yet its vacuum step lies 0.26 ± 0.05 V from that of the stack with no layer, for an unknown cause. So the zero of these shifts is unsure by about that much, and those from the blank were mostly more negative than the measured ones.", "threshold_shift_of_all_cells_V": {"mean": 0.204, "standard_error": 0.068, "cells": 126, "mean_from_the_stack_with_no_layer": 0.467}, "r2SCAN": {"vacuum_step_hafnia_less_silica_eV": -1.208, "slab_gap_eV": 2.675, "highest_filled_state_shares": {"Si": 0.0, "O": 0.95, "Hf": 0.04, "Ga": 0.0, "Mo": 0.0}, "lowest_empty_state_shares": {"Si": 0.01, "O": 0.36, "Hf": 0.01, "Ga": 0.02, "Mo": 0.59}, "threshold_shift_V": -0.188, "largest_force_left_eV_per_angstrom": 0.25, "dopants": {"Ga": {"effective_coordination_number": 4.04, "oxygen_bond_angstrom": 1.859, "share_of_its_oxygens_on_Si": 0.19, "share_of_its_oxygens_on_Hf": 0.67}, "Mo": {"effective_coordination_number": 4.1, "oxygen_bond_angstrom": 1.793, "share_of_its_oxygens_on_Si": 0.33, "share_of_its_oxygens_on_Hf": 0.22}}, "Si_O_Si_bridges": 44, "oxygens_on_one_Si": 8, "O_O_bonds": 0}, "structure_from_the_learned_potentials": {"cell_angstrom": [10.5, 10.5, 29.0], "elements": "Si O O Si O O O O O O O O O O Si O O O O Si O Si O Si O O O Si O O Si O Si Si O O O O O Si O O Si Si Si Si Si O O O O O O Si Si O O O Si Si Si Si O O O O O O Si Si O O O O Hf O O Hf Hf O O Hf O O O O O Hf Hf O O Hf Hf O O Hf O O O O O Hf O O O Hf Hf Hf O O Hf O O O Hf O O O O O O O O Hf O Hf Hf Hf Hf O O O O O O O O Hf Hf Hf Hf O O O Ga O Ga O Ga O O Mo O O O O Ga O O O O Mo O Ga O Ga O", "tags": "10011111001101001000000010101101100110010001010000011001001111001111100122122122222111111222112121112121222112121222112211221121211122121222111111111111111111111111111", "positions_angstrom": [[5.981, 5.967, 9.681], [6.033, 1.217, 6.253], [3.886, 8.082, 8.569], [3.76, 4.956, 11.393], [1.215, 10.491, 11.624], [0.732, 6.459, 11.908], [9.928, 0.202, 9.993], [4.727, 6.027, 10.693], [4.447, 2.524, 7.98], [1.002, 2.716, 5.217], [2.411, 1.992, 12.652], [6.803, 1.171, 13.596], [8.086, 0.843, 7.939], [1.557, 7.583, 9.73], [3.244, 1.565, 8.51], [6.092, 9.52, 7.786], [2.381, 5.032, 10.511], [9.304, 9.105, 7.988], [6.905, 5.936, 5.982], [1.547, 9.244, 5.82], [5.449, 5.414, 8.232], [9.769, 4.477, 8.449], [0.288, 3.91, 7.349], [2.596, 6.413, 5.943], [6.935, 8.354, 17.964], [10.462, 9.365, 5.541], [7.676, 9.783, 10.007], [6.982, 0.121, 6.956], [1.126, 3.046, 20.044], [6.587, 7.47, 9.63], [2.14, 1.703, 5.831], [0.344, 2.462, 11.152], [7.769, 5.131, 11.956], [4.805, 9.402, 8.757], [7.857, 9.764, 5.887], [9.128, 3.271, 9.3], [8.371, 8.473, 14.27], [8.753, 5.523, 7.759], [1.642, 5.239, 5.345], [1.686, 1.544, 11.316], [5.622, 3.816, 6.081], [9.032, 7.354, 5.924], [8.516, 5.862, 6.195], [8.262, 1.511, 13.004], [4.952, 2.414, 6.429], [10.14, 10.116, 11.532], [9.152, 8.893, 6.353], [4.192, 6.049, 5.924], [2.104, 0.169, 5.279], [2.278, 7.878, 5.238], [9.487, 4.816, 5.334], [2.638, 1.726, 9.997], [9.638, 8.582, 11.766], [5.515, 5.344, 6.596], [2.284, 7.912, 8.321], [5.161, 9.509, 10.332], [2.138, 6.531, 7.498], [2.01, 1.713, 7.467], [8.776, 10.274, 8.97], [8.368, 8.1, 12.713], [1.185, 6.12, 10.345], [9.344, 2.993, 10.888], [3.814, 0.082, 8.347], [1.738, 9.137, 7.424], [0.031, 5.428, 9.519], [8.127, 2.079, 11.461], [7.126, 5.114, 10.447], [3.277, 5.708, 12.842], [6.586, 8.792, 10.586], [0.465, 4.179, 5.759], [3.65, 2.209, 5.482], [8.325, 6.515, 12.531], [7.437, 10.166, 23.717], [2.189, 3.155, 23.734], [7.787, 8.473, 19.777], [2.189, 10.16, 23.722], [4.632, 6.652, 23.783], [2.601, 8.342, 19.598], [6.062, 3.155, 22.243], [9.876, 3.159, 23.78], [7.436, 3.162, 23.71], [0.816, 10.16, 22.25], [9.878, 6.662, 23.774], [6.361, 6.756, 20.127], [8.958, 6.841, 19.774], [9.46, 9.808, 16.766], [0.884, 4.328, 13.93], [5.261, 3.055, 18.114], [10.449, 6.667, 18.472], [2.189, 6.662, 23.733], [4.633, 3.15, 23.778], [0.818, 3.161, 22.259], [2.418, 4.718, 19.708], [4.242, 1.131, 17.714], [10.202, 4.91, 21.965], [5.429, 10.053, 18.245], [2.225, 8.408, 21.771], [1.166, 10.237, 20.108], [6.355, 10.018, 20.081], [9.313, 7.018, 16.709], [7.473, 8.409, 21.766], [2.921, 1.889, 16.265], [10.2, 8.411, 21.959], [3.57, 6.374, 19.521], [2.228, 4.912, 21.778], [8.731, 8.41, 23.348], [3.481, 1.402, 23.356], [8.0, 1.555, 19.692], [4.463, 3.864, 14.288], [7.475, 4.918, 21.762], [2.645, 1.314, 19.667], [4.632, 10.152, 23.781], [1.174, 6.691, 20.179], [9.878, 10.16, 23.774], [8.728, 1.41, 23.345], [7.472, 1.411, 21.759], [8.994, 2.501, 14.022], [4.305, 8.29, 18.158], [10.201, 1.413, 21.961], [4.945, 1.403, 21.959], [3.709, 10.109, 19.73], [10.23, 3.755, 16.432], [4.95, 4.906, 21.968], [3.481, 8.402, 23.356], [6.627, 1.441, 18.29], [7.553, 4.934, 19.671], [8.728, 4.91, 23.348], [0.07, 10.415, 18.284], [6.063, 10.156, 22.248], [3.722, 3.121, 19.627], [6.37, 3.232, 20.057], [3.541, 3.556, 17.059], [2.225, 1.415, 21.771], [4.949, 8.404, 21.965], [6.167, 2.98, 16.087], [7.438, 6.661, 23.727], [1.316, 1.713, 15.236], [0.819, 6.661, 22.256], [6.068, 6.656, 22.253], [3.484, 4.903, 23.361], [8.043, 8.718, 16.177], [9.6, 1.687, 18.34], [8.884, 3.356, 20.012], [4.242, 1.33, 14.747], [10.228, 3.438, 18.508], [5.518, 5.995, 15.491], [4.027, 2.491, 13.157], [8.91, 4.922, 18.165], [9.078, 5.181, 16.33], [6.389, 10.157, 16.247], [1.701, 1.108, 17.89], [1.553, 5.857, 13.424], [1.376, 6.953, 14.685], [6.92, 8.594, 12.131], [4.38, 3.519, 11.626], [1.011, 4.959, 18.296], [6.049, 1.189, 15.255], [8.965, 10.09, 19.608], [1.072, 8.4, 18.23], [5.982, 5.053, 18.212], [9.284, 0.277, 12.739], [6.078, 4.547, 14.819], [6.595, 4.619, 12.97], [5.177, 6.704, 18.622], [7.889, 4.86, 15.093], [0.005, 2.835, 14.877], [9.162, 4.331, 11.781]]}, "structure_after_r2SCAN": {"cell_angstrom": [10.5, 10.5, 29.0], "elements": "Si O O Si O O O O O O O O O O Si O O O O Si O Si O Si O O O Si O O Si O Si Si O O O O O Si O O Si Si Si Si Si O O O O O O Si Si O O O Si Si Si Si O O O O O O Si Si O O O O Hf O O Hf Hf O O Hf O O O O O Hf Hf O O Hf Hf O O Hf O O O O O Hf O O O Hf Hf Hf O O Hf O O O Hf O O O O O O O O Hf O Hf Hf Hf Hf O O O O O O O O Hf Hf Hf Hf O O O Ga O Ga O Ga O O Mo O O O O Ga O O O O Mo O Ga O Ga O", "tags": "10011111001101001000000010101101100110010001010000011001001111001111100122122122222111111222112121112121222112121222112211221121211122121222111111111111111111111111111", "positions_angstrom": [[6.024, 5.955, 9.673], [6.033, 1.217, 6.253], [3.886, 8.082, 8.569], [3.792, 5.054, 11.472], [1.369, 10.412, 11.422], [0.728, 6.608, 11.909], [9.948, 0.244, 9.961], [4.768, 6.028, 10.672], [4.447, 2.524, 7.98], [1.002, 2.716, 5.217], [2.565, 1.754, 12.702], [7.21, 1.157, 13.656], [8.086, 0.843, 7.939], [1.545, 7.614, 9.723], [3.244, 1.565, 8.51], [6.092, 9.52, 7.786], [2.379, 5.114, 10.638], [9.304, 9.105, 7.988], [6.905, 5.936, 5.982], [1.547, 9.244, 5.82], [5.449, 5.414, 8.232], [9.769, 4.477, 8.449], [0.288, 3.91, 7.349], [2.596, 6.413, 5.943], [7.751, 8.666, 17.908], [10.462, 9.365, 5.541], [7.678, 9.809, 10.003], [6.982, 0.121, 6.956], [2.09, 3.198, 20.022], [6.656, 7.448, 9.653], [2.14, 1.703, 5.831], [0.518, 2.477, 11.18], [7.836, 5.12, 11.945], [4.805, 9.402, 8.757], [7.857, 9.764, 5.887], [9.205, 3.258, 9.332], [8.623, 8.507, 14.215], [8.753, 5.523, 7.759], [1.642, 5.239, 5.345], [1.832, 1.496, 11.322], [5.622, 3.816, 6.081], [9.032, 7.354, 5.924], [8.516, 5.862, 6.195], [8.645, 1.515, 13.071], [4.952, 2.414, 6.429], [10.277, 10.102, 11.451], [9.152, 8.893, 6.353], [4.192, 6.049, 5.924], [2.104, 0.169, 5.279], [2.278, 7.878, 5.238], [9.487, 4.816, 5.334], [2.752, 1.799, 10.013], [9.636, 8.617, 11.648], [5.515, 5.344, 6.596], [2.284, 7.912, 8.321], [5.179, 9.469, 10.331], [2.138, 6.531, 7.498], [2.01, 1.713, 7.467], [8.782, 10.283, 8.968], [8.44, 8.121, 12.677], [1.169, 6.171, 10.367], [9.514, 3.001, 10.911], [3.814, 0.082, 8.347], [1.738, 9.137, 7.424], [0.057, 5.433, 9.516], [8.377, 2.048, 11.541], [7.138, 5.066, 10.464], [3.431, 5.945, 12.865], [6.62, 8.789, 10.592], [0.465, 4.179, 5.759], [3.65, 2.209, 5.482], [8.34, 6.528, 12.51], [8.364, 10.358, 23.641], [3.116, 3.347, 23.658], [8.639, 8.727, 19.695], [3.116, 10.352, 23.646], [5.56, 6.844, 23.707], [3.373, 8.518, 19.507], [6.989, 3.347, 22.167], [10.804, 3.351, 23.704], [8.364, 3.354, 23.634], [1.744, 10.352, 22.174], [10.805, 6.854, 23.698], [7.2, 6.99, 20.04], [9.781, 7.076, 19.696], [10.25, 10.102, 16.569], [1.152, 4.317, 13.578], [6.073, 3.228, 18.307], [11.233, 6.868, 18.372], [3.116, 6.854, 23.657], [5.56, 3.342, 23.702], [1.746, 3.354, 22.183], [3.288, 4.741, 19.442], [4.986, 1.459, 17.773], [11.129, 5.102, 21.889], [6.172, 10.267, 18.257], [3.152, 8.6, 21.695], [2.016, 10.414, 19.987], [7.216, 10.23, 20.033], [9.892, 7.34, 16.597], [8.401, 8.602, 21.69], [3.667, 2.441, 16.326], [11.127, 8.603, 21.883], [4.328, 6.541, 19.493], [3.155, 5.104, 21.702], [9.659, 8.602, 23.272], [4.408, 1.595, 23.28], [8.895, 1.781, 19.6], [4.472, 3.857, 14.618], [8.402, 5.11, 21.686], [3.468, 1.506, 19.592], [5.559, 10.344, 23.705], [1.948, 6.934, 20.037], [10.805, 10.352, 23.698], [9.655, 1.602, 23.269], [8.399, 1.603, 21.683], [9.414, 2.502, 14.076], [5.113, 8.455, 18.131], [11.128, 1.605, 21.885], [5.872, 1.595, 21.883], [4.539, 10.281, 19.665], [10.571, 4.107, 16.176], [5.878, 5.098, 21.892], [4.408, 8.594, 23.28], [7.457, 1.647, 18.267], [8.39, 5.198, 19.608], [9.656, 5.102, 23.272], [0.91, 10.624, 18.113], [6.99, 10.348, 22.172], [4.692, 3.21, 19.844], [7.311, 3.431, 20.021], [4.108, 3.998, 17.589], [3.152, 1.607, 21.695], [5.876, 8.596, 21.889], [6.42, 3.091, 16.091], [8.366, 6.853, 23.651], [2.042, 2.378, 15.339], [1.746, 6.853, 22.18], [6.995, 6.848, 22.177], [4.411, 5.095, 23.285], [8.742, 9.035, 16.116], [10.425, 1.921, 18.144], [9.774, 3.624, 19.78], [4.606, 1.355, 14.796], [10.818, 3.732, 18.118], [5.567, 6.077, 15.463], [4.013, 2.554, 13.345], [9.573, 5.289, 18.011], [9.456, 5.577, 16.189], [6.967, 10.355, 16.254], [2.506, 1.344, 17.773], [1.668, 5.961, 13.341], [1.439, 6.859, 14.743], [6.973, 8.617, 12.143], [4.33, 3.622, 11.846], [1.661, 5.084, 18.182], [6.406, 1.263, 15.247], [9.832, 10.329, 19.463], [1.842, 8.603, 18.077], [6.754, 5.227, 18.206], [9.666, 0.292, 12.779], [6.244, 4.653, 14.883], [6.73, 4.572, 13.051], [5.922, 6.861, 18.63], [7.972, 5.142, 15.291], [0.46, 2.985, 14.79], [9.251, 4.358, 11.769]]}, "run_times": ["melt and quench of 2 cells with the learned potential PET-MAD, 64 runs (167 atoms): 2,276 to 6,122 s each on 4 vCPUs (AMD EPYC, Intel Xeon).", "r²SCAN relaxation, 128 runs (167 atoms): 87 to 890 s each on 16 vCPUs (AMD EPYC, Intel Xeon).", "HSE06 single point, 4 runs (167 atoms): 673 to 1,024 s each on 16 vCPUs (AMD EPYC, Intel Xeon)."]}